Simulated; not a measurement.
{"formula": "YMg2Ag2", "space_group": "P-3m1", "property": "optical response and colour of a metal", "method": {"name": "r²SCAN", "program": "dft", "known_error": "In our tests on 21 metals, its reflectance near 633 nm missed the measured one by 4 percentage points in the median, but by 19 to 28 in copper, TiN and AuAl₂, and in an earlier test by 38 in VN."}, "notes": ["The spectrum is that of independent particles, without local fields or spin–orbit coupling. The free electrons' damping isn't calculated, but taken as 0.1 eV. The transitions between bands are smeared by 0.1 eV, and their lifetimes, which would smooth peaks and dips, are left out.", "A reflectance is a flat surface's at normal incidence, and the colour is that of its mirror reflection in daylight. They and ε are means over polarisations. The film is free-standing and has that mean ε, and the sunlight is AM1.5G. The sphere is far smaller than the wavelength, and a value for a range is a mean over photon energy. The dip is the lowest clear local minimum from 390 to 750 nm, and its place is only rough.", "r²SCAN puts the filled d bands of Ag too high, so any transitions from them begin too low, in a true metal by some tenths of an eV.", "The lowest plasmon is taken as the first energy at which ε₁ rises through zero with an ε₂ under 2, or under 5 if that zero is sharp. The strongest peak of energy loss can lie far higher. Over 8 eV ε₁ often grazes zero, so the plasmon can be many eV wide, and another zero could have counted. Its energy hasn't been tested against measurement."], "structure": {"cell": {"a": 4.94, "c": 5.481}, "sites": [["Y", "1a", 0, 0, 0], ["Mg", "2d", "1/3", "2/3", 0.3664], ["Ag", "2d", "1/3", "2/3", 0.859]], "relaxed_in": "r²SCAN", "starting_structure": "a calculated one from the Alexandria database"}, "values": {"unscreened_plasma_energy_of_free_electrons_eV": 4.88, "least_unscreened_plasma_energy_over_polarisations_eV": 4.27, "polarisation_of_plasmon_and_onset": "along c", "lowest_plasmon_eV": 10.0, "interband_onset_eV": null, "reflectance_percent": {"450 nm": 52, "550 nm": 56, "633 nm": 58, "650 nm": 58}, "permittivity_at_633_nm": {"ε1": -4.9, "ε2": 15}, "dip_in_reflectance": {"wavelength_nm": 390, "reflectance_percent": 45}, "interband_ε2": {"0.5 eV": 21, "0.75 eV": 16, "1 eV": 24, "1.25 eV": 23, "1.5 eV": 18, "2 eV": 15, "3 eV": 8.7, "5 eV": 3.8}, "plasmonic_quality_−ε1/ε2_at_633_nm": 0.32, "colour_CIELAB": {"L*": 79, "a*": 1, "b*": 4, "C*": 5}, "sunlight_absorbed_by_an_opaque_piece_percent": 40, "daylight_through_a_10_nm_film_percent": 32, "width_of_hyperbolic_range_eV": 0.0, "absorption_of_a_small_sphere_in_water_um2_per_um3": {"400 to 700 nm": 23, "700 to 1350 nm": 6.4}, "mean_interband_ε2_from_800_to_2500_nm": 20}, "ground_state": {"method": "r²SCAN", "program": "dft", "energy_above_hull_meV_per_atom": 93, "magnetic_order": "none"}, "notes_on_the_results": {"notes": ["The free electrons' plasma energy is 4.88 eV (4.3 across c and 5.9 along c). The plasmon is given for light polarised along c, where the crystal conducts best. With the transitions between bands, the lowest plasmon lies at 10.00 eV, where that polarisation's ε₁ rises through zero and ε₂, with the free electrons' part, is 0.61.", "Up to 8 eV, the mean ε₂ of the transitions between bands has a local peak of 24 at 1.1 eV. For light polarised along c, the ε₂ of the transitions between bands is already over 1 at 0.3 eV, the lowest energy that is looked at, so no onset is given. A clear window, in which it stays under 1 just above the plasmon, is looked for only where the plasmon lies under 5 eV.", "At 633 nm, depending on the polarisation, it reflects 56% across c and 63% along c, a contrast of 7 points.", "The absorption of a small sphere of it in water has no strong, clear peak between 0.5 and 5 eV, but rises to 135 μm² per μm³ by 5 eV. The sphere's plasmon needs ε₁ near −3.5 and a small ε₂.", "From 0.90 eV to 1.03 eV, ε₁ is negative for one polarisation and positive for another. But to count as hyperbolic it has to be larger in size than ε₂ in both, and no such range is 0.05 eV wide. Within that stretch it comes nearest at 0.96 eV, where ε is 0.68 + 28i across c and −26 + 21i along c."]}, "run_times": {"this_property": ["r²SCAN single point with independent-particle optics (5 atoms, 600 k-points, 75 bands, k·p interpolation between the k-points): 47 s on 4 vCPUs (Intel Xeon)."]}}